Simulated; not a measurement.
{"formula": "Ca2MoO5", "space_group": "C2", "property": "dielectric response", "method": {"name": "r²SCAN perturbation theory, at 0 K", "program": "dft", "known_error": "In our tests against measurements, in r²SCAN, electronic permittivities under 5, in transition metals' compounds, were typically 10% off (4 crystals), and static ones under 20 were 4% off (85, mostly measured at room temperature)."}, "notes": ["The indices and the reflectance, at normal incidence, hold well below the gap and above the vibrations, and the polarisability is by Clausius and Mossotti's relation. A single permittivity is a mean over directions, and the single index and the reflectance follow from the mean electronic permittivity. The principal indices are listed lowest first, and the birefringence is their spread.", "Tensors have x along a and y in the plane of a and b, and a Born tensor is that of the atom at its site's listed position, with a row for each direction of the field. An element's sites are numbered in the structure's order.", "The listed frequencies are harmonic, at Γ and transverse, with each degenerate set given once. Stability away from Γ wasn't calculated.", "The static permittivity is for a cell that keeps its shape, so it leaves out any part from a piezoelectric strain.", "The remaining notes are on the crystal's structure and ground state.", "In a wide-gap oxide of Ti, V, Nb, Ta, Mo or W, the gap in r²SCAN is typically 0 to 15% below the measured edge of absorption, by our tests."], "values": {"static_permittivity": 9.67, "electronic_permittivity": 3.54, "ionic_permittivity": 6.12, "refractive_index": 1.88, "principal_refractive_indices": [1.819, 1.87, 1.957], "birefringence": 0.138, "reflectance_below_the_gap": 0.094, "electronic_polarisability_Å3_per_formula_unit": 13.2, "static_permittivity_tensor": [[13.0, 0, -2.06], [0, 6.84, 0], [-2.06, 0, 9.18]], "electronic_permittivity_tensor": [[3.72, 0, -0.16], [0, 3.31, 0], [-0.16, 0, 3.61]], "born_charges_e": [{"site": "Ca", "mean": 2.44, "tensor": [[2.55, 0, -0.17], [-0.23, 2.17, -0.15], [-0.12, 0.02, 2.6]]}, {"site": "Mo", "mean": 5.68, "tensor": [[6.44, 0, -0.4], [0, 4.77, 0], [-0.48, 0, 5.83]]}, {"site": "O1", "mean": -1.77, "tensor": [[-1.05, 0, -0.21], [0, -3.63, 0], [-0.18, 0, -0.63]]}, {"site": "O2", "mean": -2.24, "tensor": [[-2.01, -0.18, 0.89], [-0.14, -1.01, 0.37], [0.88, 0.42, -3.69]]}, {"site": "O3", "mean": -2.16, "tensor": [[-3.23, 0.33, -0.42], [0.28, -1.73, 0.09], [-0.43, 0.1, -1.52]]}], "infrared_active_frequencies_cm-1": [164, 185, 194, 216, 219, 249, 254, 272, 295, 313, 326, 381, 390, 405, 425, 482, 579, 592, 623, 754, 818], "permittivity_that_each_adds": [0.27, 0.06, 0.05, 0.05, 0.58, 0.01, 1.5, 0.0, 0.06, 0.36, 0.41, 0.44, 0.31, 0.52, 0.02, 0.0, 0.58, 0.02, 0.66, 0.21, 0.04], "other_optical_frequencies_cm-1": [], "highest_polar_longitudinal_frequency_cm-1": 869}, "structure": {"cell": {"a": 10.414, "b": 4.339, "c": 6.45, "beta": 124.41}, "sites": [["Ca", "4c", 0.1963, 0, 0.7431], ["Mo", "2a", 0, 0.0648, 0], ["O", "2a", 0, 0.4727, 0], ["O", "4c", 0.0454, 0.9758, 0.318], ["O", "4c", 0.2134, 0.9985, 0.1276]], "relaxed_in": "r²SCAN", "starting_structure": "a calculated one from the Alexandria database"}, "ground_state": {"method": "r²SCAN", "program": "dft", "energy_above_hull_meV_per_atom": 71, "magnetic_order": "none"}, "notes_on_the_results": {"notes": ["Of the 6.12 that the ions add to the mean permittivity, 1.50 comes from the vibration at 254 cm⁻¹ (kinetic energy 46% Ca and 45% O), 0.66 from that at 623 cm⁻¹ (87% O and 13% Mo) and 0.58 from that at 219 cm⁻¹ (49% O and 41% Ca). The lowest vibration that adds 0.1 or more is at 164 cm⁻¹ (44% O, 43% Ca and 12% Mo), and adds 0.27. The polar vibrations' mean frequency, weighted by what each adds and taken over inverse squares, is 296 cm⁻¹.", "The lowest optical vibration's kinetic energy is 44% O, 43% Ca and 12% Mo, and the highest one's 98% O."]}, "run_times": {"this_property": ["r²SCAN DFPT Γ-point phonons, permittivity and Born charges with their ground state (8 atoms, 72 k-points, further k-points of its own for the field's response): 10 s on 16 vCPUs (AMD EPYC)."]}}